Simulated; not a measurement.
{"formula": "C6H7N2NaO6", "space_group": "P-1", "property": "refractive index and optical absorption", "method": {"name": "r²SCAN+rVV10 by independent particles, moved to HSE06's gap, without excitons, local fields, phonons or spin–orbit coupling", "program": "dft", "known_error": "In our tests on 54 crystals with direct gaps over 1.2 eV, it missed the refractive index measured below the gap by 3% on average, while Abbe numbers were about a quarter too high, and absorption near the edge was often only half the measured."}, "notes": ["Local fields would lower the index and the absorption most for light polarised perpendicular to its chains.", "Coordinates of k are in the reciprocal axes of the conventional cell.", "The remaining notes are on the crystal's structure and ground state.", "The gap in r²SCAN+rVV10 is typically 20 to 30% too narrow, by our tests."], "structure": {"cell": {"a": 7.494, "b": 7.701, "c": 8.247, "alpha": 70.65, "beta": 71.71, "gamma": 85.95}, "sites": [["Na", "2i", 0.2235, 0.0246, 0.359], ["C", "2i", 0.1444, 0.6463, 0.2567], ["C", "2i", 0.2686, 0.3417, 0.9286], ["C", "2i", 0.3555, 0.6472, 0.1824], ["C", "2i", 0.3594, 0.8769, 0.8796], ["C", "2i", 0.3714, 0.4624, 0.7619], ["C", "2i", 0.4583, 0.7625, 0.0117], ["O", "2i", 0.0443, 0.5131, 0.2893], ["O", "2i", 0.0667, 0.8393, 0.6474], ["O", "2i", 0.0856, 0.7955, 0.2955], ["O", "2i", 0.1911, 0.8306, 0.9166], ["O", "2i", 0.257, 0.2024, 0.54], ["O", "2i", 0.4547, 1.0041, 0.7442], ["N", "2i", 0.3541, 0.2324, 0.042], ["N", "2i", 0.441, 0.5324, 0.2934], ["H", "2i", 0.0605, 0.2114, 0.6416], ["H", "2i", 0.024, 0.7129, 0.6787], ["H", "2i", 0.1091, 0.8443, 0.7478], ["H", "2i", 0.1162, 0.3338, 0.9702], ["H", "2i", 0.3189, 0.3248, 0.4689], ["H", "2i", 0.3021, 0.5557, 0.6718], ["H", "2i", 0.3339, 0.1301, 0.618]], "relaxed_in": "r²SCAN+rVV10", "starting_structure": "a measured one from the Crystallography Open Database"}, "values": {"refractive_index_at_long_wavelengths": 1.65, "electronic_permittivity": 2.73, "refractive_index_at_589_nm": 1.68, "refractive_index_at_589_nm_by_polarisation": {"at 33° from b": 1.5, "at 54° from c": 1.74, "at 7° from a": 1.79}, "birefringence_at_long_wavelengths": 0.266, "birefringence_at_589_nm": 0.294, "abbe_number": 30, "onset_of_direct_absorption_at_1_per_μm_eV": 4.35, "onset_above_band_gap_eV": 0.0, "onset_of_direct_absorption_at_10_per_μm_eV": 5.12, "direct_absorption_at_589_nm_per_μm": 0, "efficiency_of_an_ideal_solar_cell_0.5_μm_thick_by_direct_absorption_percent": 0.0}, "ground_state": {"method": "r²SCAN+rVV10", "program": "dft", "energy_above_hull_meV_per_atom": 170, "magnetic_order": "none"}, "notes_on_the_results": {"notes": ["Every transition is moved up by 1.24 eV, which makes the least direct gap 4.34 eV, as in HSE06. That is also its band gap.", "The transition across r²SCAN+rVV10's least direct gap, at the zone-boundary point k = (0.5, 0.5, 0.5), is weak: its Kane energy 2|p|²/m is 0.13 eV, as a mean over polarisations. No transition at that point up to 3.0 eV higher has a mean Kane energy of 1 eV.", "Some polarisation reaches 1 per μm at 4.34 eV, and each has done so by 4.95 eV. But they don't all reach it at once until 5.11 eV.", "Up to 11 eV, the mean ε₂, smoothed, has 5 peaks, of which the lowest in energy and the most prominent are 0.57 at 4.8 eV, 2.7 at 5.9 eV, 2.5 at 7.9 eV and 3.4 at 8.6 eV.", "The onsets share the error of HSE06's gap. In our tests on crystals other than halides to which it gave 4 to 6 eV, HSE06 missed 14 measured band gaps by 0.4 eV on average, nearly always too narrow, and 28 edges of absorption by as much, either way.", "The remaining notes are on the crystal's structure and ground state.", "Its volume ends 5% smaller than in the measured structure from which it began. The calculation leaves out thermal and zero-point expansion."]}, "run_times": {"this_property": ["HSE06 single point with band energies (44 atoms, 12 k-points, bands at 4 k-points): 28 s on 16 vCPUs (AMD EPYC).", "r²SCAN+rVV10 single point with independent-particle optics, 2 runs (44 atoms, 45 k-points): 32 s (1 k-point for the optics, 62 empty bands) and 3.9 min (105 empty bands) on 16 vCPUs (AMD EPYC).", "Together these used 79 vCPU-minutes."]}}